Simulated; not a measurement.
{"formula": "Ac3Al2TiO9", "space_group": "C2/m", "property": "refractive index and optical absorption", "method": {"name": "r²SCAN+U by independent particles, moved to HSE06's gap, without excitons, local fields, phonons or spin–orbit coupling", "program": "dft", "known_error": "We have no test on magnets, and in our tests on 54 other crystals with direct gaps over 1.2 eV, it missed the refractive index measured below the gap by 3% on average."}, "notes": ["In a magnet one shift for all transitions is crude, and those within an ion's own shell, which colour many such crystals, are missing.", "HSE06 can hold up moments and open a false gap in a compound that is really a metal, as many with one d electron or a mixed valence are.", "The onsets share the error of HSE06's gap. In our tests on seven magnetic oxides of Ti or V, HSE06's gap was 0.9 to 2.2 eV wider than the measured one.", "The remaining notes are on the crystal's structure and ground state.", "r²SCAN+U can choose the wrong magnetic order, or give one to a crystal that really has none.", "A U can give moments to a compound with one d electron that really has none, as it does the metal SrVO₃, and VO₂, whose ions really pair.", "With a U, an order of the d orbitals can distort a crystal far more than it really does."], "caution": "Some of these results are doubtful; see the notes after them.", "structure": {"cell": {"a": 9.633, "b": 5.485, "c": 6.82, "beta": 90.22}, "sites": [["Al", "4i", 0.3326, 0, 0.1621], ["Ac", "2a", 0, 0, 0], ["Ac", "4i", 0.3343, 0, 0.6701], ["Ti", "2c", 0, 0, 0.5], ["O", "2b", 0, 0.5, 0], ["O", "4e", 0.25, 0.25, 0], ["O", "4i", 0.1735, 0, 0.325], ["O", "8j", 0.0857, 0.2553, 0.6761]], "relaxed_in": "r²SCAN+U (U = 1.4 eV on Ti)", "starting_structure": "a calculated one from the Alexandria database"}, "values": {"refractive_index_at_long_wavelengths": 2.05, "electronic_permittivity": 4.22, "refractive_index_at_589_nm": 2.09, "refractive_index_at_589_nm_by_polarisation": {"nearly perpendicular to the ab plane": 2.09, "at 6° from a": 2.09, "along b": 2.1}, "birefringence_at_long_wavelengths": 0.012, "birefringence_at_589_nm": 0.012, "abbe_number": null, "onset_of_direct_absorption_at_1_per_μm_eV": 2.63, "onset_above_band_gap_eV": 0.39, "onset_of_direct_absorption_at_10_per_μm_eV": 5.94, "direct_absorption_at_589_nm_per_μm": 0, "efficiency_of_an_ideal_solar_cell_0.5_μm_thick_by_direct_absorption_percent": 3.9}, "ground_state": {"method": "r²SCAN+U", "program": "dft", "energy_above_hull_meV_per_atom": 7, "magnetic_order": "antiferromagnetic"}, "notes_on_the_results": {"notes": ["Every transition is moved up by 0.83 eV, which makes the least direct gap 2.34 eV, as in HSE06. The band gap in HSE06 is 2.24 eV, and without phonons nothing is absorbed between the two.", "The transition across r²SCAN+U's least direct gap is forbidden or nearly so: its Kane energy 2|p|²/m is under 0.01 eV. No transition at that point up to 3.0 eV higher has a mean Kane energy of 1 eV.", "Some polarisation reaches 1 per μm at 2.61 eV, but from 3.30 to 3.91 eV none does, and only at 4.08 eV do they all. The first polarisation lies at 30° from a and the last along b, 90° apart. In between, the strongest absorption falls back to 0.26 per μm, at 2.78 eV.", "Up to 9 eV, the mean ε₂, smoothed by 0.1 eV, has peaks of 0.24 at 3.2 eV and 0.18 at 4.2 eV.", "The mean index rises by 0.0472 from 656 to 486 nm, for an Abbe number of 23.2, which doesn't count, since the crystal absorbs at or near those wavelengths.", "Sunlight (AM1.5G) offers 10.0 mA/cm² above the band gap of 2.24 eV, of which a film 500 nm thick on a mirror, with no reflection at its front, absorbs 2.2 by direct transitions. With only the radiative loss of a perfect absorber with that gap, a film's efficiency would be 3.9%.", "A weaker band lies below the main absorption, and the onset at 1 per μm may be either's.", "The remaining notes are on the crystal's structure and ground state.", "The crystal's structure is within 0.1 Å of space group P-3m1.", "The crystal's relaxation began in space group P-3m1 with 15 atoms in the primitive cell, and didn't keep that symmetry."]}, "run_times": {"this_property": ["HSE06 single point with band energies (30 atoms, 12 k-points, bands at 1 k-point, spin-polarised): 58 s on 32 vCPUs (Intel Xeon).", "r²SCAN+U single point with independent-particle optics, 2 runs (30 atoms, 120 k-points, spin-polarised): 71 s (1 k-point for the optics, 123 empty bands) and 69 min (164 empty bands, k·p interpolation between the k-points) on 16 vCPUs (Intel Xeon).", "Together these used 19 vCPU-hours."]}}